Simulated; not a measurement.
{"formula": "Rb4CuAuP2", "space_group": "C2/m", "property": "electric field gradients and quadrupole couplings", "method": {"name": "r²SCAN+rVV10", "program": "dft", "known_error": "These runs use's own PAW data, which differ from the ground state's."}, "notes": ["The gradients are for atoms at rest. Vzz is the tensor's principal value of largest size. A coupling is the size of eQVzz/h, for the isotope's tabulated quadrupole moment Q (Stone, IAEA, INDC(NDS)-0833, 2021).", "Spin–orbit coupling is left out, which can move the gradients at and beside Au. In our tests it moved some heavy elements' by next to nothing, and Bi's in Bi₂Se₃ by over half.", "The remaining notes are on the crystal's structure and ground state.", "The gap in r²SCAN+rVV10 is typically 20 to 30% too narrow, by our tests."], "structure": {"cell": {"a": 7.585, "b": 10.232, "c": 6.008, "beta": 91.18}, "sites": [["Rb", "8j", 0.144, 0.3304, 0.2523], ["Cu", "2a", 0, 0, 0], ["Au", "2c", 0, 0, 0.5], ["P", "4i", 0.2322, 0, 0.2336]], "relaxed_in": "r²SCAN+rVV10", "starting_structure": "a calculated one from the Open Quantum Materials Database"}, "values": {"sites": {"Rb": {"Vzz_1e21_V_per_m2": -3.48, "asymmetry": 0.49, "isotope": "87Rb", "quadrupole_coupling_size_MHz": 11.2, "highest_NQR_line_MHz": 5.83}, "Cu": {"Vzz_1e21_V_per_m2": -9.79, "asymmetry": 0.01, "isotope": "63Cu", "quadrupole_coupling_size_MHz": 52.1, "highest_NQR_line_MHz": 26.1}, "Au": {"Vzz_1e21_V_per_m2": -59.7, "asymmetry": 0.04, "Vzz_axis": "towards a neighbouring P", "isotope": "197Au", "quadrupole_coupling_size_MHz": 790, "highest_NQR_line_MHz": 395}, "P": {"Vzz_1e21_V_per_m2": 3.33, "asymmetry": 0.1}}}, "ground_state": {"method": "r²SCAN+rVV10", "program": "dft", "energy_above_hull_meV_per_atom": 0, "magnetic_order": "none"}, "notes_on_the_results": {"notes": ["By Löwdin's projections in the DFT code, Au's d orbitals hold 9.72 electrons, and dxy + dx²−y² − (dxz + dyz)/2 − dz² is +0.20, with z along the axis of Vzz. These counts move charge from anions to cations, so they compare only between sites with like neighbours, and to about 0.03 electron. A positive imbalance makes Vzz more positive, but uneven p orbitals, which aren't counted, often outweigh it.", "The gradient at Au is less sure than the known error says. Those of linear gold(I) were 11 to 38% too small, and those of square-planar gold(III) up to 1.9 mm/s off, most of all where the measured one is near zero."]}, "run_times": {"this_property": ["r²SCAN+rVV10 single point with electric field gradients (8 atoms, 150 k-points): 34 s on 4 vCPUs (Intel Xeon).", "r²SCAN+rVV10 single point (8 atoms, 150 k-points): 14 s on 4 vCPUs (AMD EPYC).", "Together these used 3.2 vCPU-minutes."]}}